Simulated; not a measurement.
{"formula": "NiRu2Pt", "space_group": "Pmma", "property": "orbital make-up of the electronic states", "method": {"name": "r²SCAN, with Löwdin's projections of the states", "program": "our DFT code", "known_error": "In our tests on 61 crystals, our DFT code and VASP agreed within 0.05 eV on a centre and 1 point on a share nine times in ten, but another choice of orbitals often changes a share by 10 to 60% of itself, and typically moves a centre by 0.1 eV, or by 0.3 for an early metal's d and 0.7 for a metal's p."}, "notes": ["Our DFT code projects the states on free atoms' orbitals, made orthogonal by Löwdin's method, and our own script averages over energy, so counts and shares are approximate.", "A shell's centre is the mean energy of the middle 80% of its filled states, over all its element's atoms, and its marks are the means around their 10% and 90% points. Its count includes its share of the bonds, so a formally empty shell has one too.", "Energies are from the Fermi level, and states are counted down to −12 eV. A shell may have gaps between its marks, so its centre is a mean and needn't be a level. Weight in a distant band can pull a mark far out, and the centre too.", "Densities of states are of both spins, and are converged to about 5%, except beside narrow peaks and in dips. Those at the Fermi level are averaged over about 0.1 eV, so beside a steep edge they take in its tail.", "The rest of the states lies in shells that aren't named, such as most elements' outer s, or in no orbital, as between the atoms. Most metals' empty p shells aren't projected on, so their neighbours' counts and shares take in part of that weight.", "These states are calculated without spin–orbit coupling, which would split Pt 5d."], "caution": "The crystal's structure or ground state is in some doubt; see the notes after the results.", "structure": {"cell": {"a": 3.764, "b": 3.724, "c": 7.602}, "sites": [["Ni", "2e", 0.25, 0, 0.1284], ["Ru", "2e", 0.25, 0, 0.6179], ["Ru", "2f", 0.25, 0.5, 0.3807], ["Pt", "2f", 0.25, 0.5, 0.8741]], "relaxed_in": "r²SCAN", "starting_structure": "a calculated one from the Alexandria database"}, "values": {"filled_shells": {"Ni 3d": {"electrons_per_atom": 8.8, "centre_eV": -1.84, "lower_mark_eV": -4.0, "upper_mark_eV": -0.6}, "Ru 4d": {"electrons_per_atom": 7.1, "centre_eV": -3.29, "lower_mark_eV": -5.9, "upper_mark_eV": -0.7}, "Pt 5d": {"electrons_per_atom": 8.9, "centre_eV": -3.94, "lower_mark_eV": -6.0, "upper_mark_eV": -1.1}}, "states_at_the_fermi_level_per_eV_per_atom": 0.96, "mean_states_per_eV_per_atom_in_ranges_from_the_fermi_level": {"−1.5 to 0 eV": 1.37, "−0.3 to 0 eV": 1.0, "0 to 0.3 eV": 0.98, "0 to 1.5 eV": 0.99}, "shares_at_the_fermi_level_percent": {"Ru 4d": 52, "Ni 3d": 26, "Pt 5d": 15, "the rest": 7}, "states_at_the_fermi_level_per_eV_per_atom_of_its_element": {"Ni 3d": 0.99, "Ru 4d": 1.0, "Pt 5d": 0.57}}, "ground_state": {"method": "r²SCAN", "program": "our DFT code", "energy_above_hull_meV_per_atom": 83, "magnetic_order": "antiferromagnetic"}, "notes_on_the_results": {"notes": ["Within 1.5 eV of the Fermi level the density of states, per eV and atom and averaged over about 0.1 eV, is highest (1.67) at −1.45 eV. Within 1.5 eV of the Fermi level it is lowest (0.82) at the upper end of that range.", "The remaining notes are on the crystal's structure and ground state.", "DFT often gives a metal weak moments that the real one lacks, so this one's may not be real."]}, "run_times": {"this_property": ["Our DFT code, r²SCAN single point with density of states (16 atoms, 300 k-points, 1,620-point k-mesh for the density of states, spin-polarised): 2.0 min on 16 vCPUs (Intel Xeon)."]}}